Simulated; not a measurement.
{"formula": "CrCu4Sn", "space_group": "F-43m", "property": "electric field gradients and quadrupole couplings", "method": {"name": "r²SCAN", "program": "dft", "known_error": "In our tests on 74 crystals, none a known magnet or with a U, 83 quadrupole couplings lay typically 10% from the measured ones, but small ones can be far off, and in four salts with nearly degenerate d orbitals Fe's Mössbauer splittings were mostly 1.6 to 3 times too large."}, "notes": ["The gradients are for atoms at rest. Vzz is the tensor's principal value of largest size. A coupling is the size of eQVzz/h, for the isotope's tabulated quadrupole moment Q (Stone, IAEA, INDC(NDS)-0833, 2021).", "Spin–orbit coupling is left out, which can move the gradients at and beside Sn. In our tests it moved some heavy elements' by next to nothing, and Bi's in Bi₂Se₃ by over half.", "The gradients are those of the magnetic state, whose order, uneven filling of the orbitals or slight distortion can give a site a gradient or an asymmetry that the structure's symmetry forbids. Where it makes a site's atoms differ, the largest is given. An NQR line leaves out the hyperfine field of that order, which would split it.", "The remaining notes are on the crystal's structure and ground state.", "r²SCAN puts the magnetic metals Cr, Fe and Co too low in energy beside many of their compounds, so one that has been made can seem unstable, most of all where that element is among its competing phases. r²SCAN puts grey tin, the reference for Sn, about 0.1 eV per atom too far below white tin, the metal (against the real difference in Mehl et al., arXiv:2010.07168). So a metal's formation energy can be about 0.1 eV too high for each Sn atom, as our fit to measured intermetallics also finds, with a wide scatter. That changes its energy above the hull only where elemental Sn is a competing phase.", "r²SCAN can give a metal moments that are too large, or that the real one lacks, and can choose the wrong order."], "values": {"sites": {"Cr": {"Vzz_1e21_V_per_m2": 0.0}, "Cu": {"Vzz_1e21_V_per_m2": -5.59, "asymmetry": 0.0, "Vzz_axis": "along ⟨111⟩", "isotope": "63Cu", "quadrupole_coupling_size_MHz": 29.7, "highest_NQR_line_MHz": 14.9}, "Sn": {"Vzz_1e21_V_per_m2": 0.0}}}, "structure": {"cell": {"a": 6.921}, "sites": [["Cr", "4a", 0, 0, 0], ["Cu", "16e", 0.6256, 0.6256, 0.6256], ["Sn", "4c", 0.25, 0.25, 0.25]], "relaxed_in": "r²SCAN", "starting_structure": "a calculated one from the Alexandria database"}, "ground_state": {"method": "r²SCAN", "program": "dft", "energy_above_hull_meV_per_atom": 34, "magnetic_order": "ferromagnetic"}, "notes_on_the_results": {"notes": ["Among the atoms of Cu, Vzz lies along 4 different directions.", "By Löwdin's projections, Cu's d orbitals hold 9.78 electrons, and dxy + dx²−y² − (dxz + dyz)/2 − dz² is +0.01, with z along the axis of Vzz. These counts move charge from anions to cations, so they compare only between sites with like neighbours, and to about 0.03 electron. A positive imbalance makes Vzz more positive, but uneven p orbitals, which aren't counted, often outweigh it."]}, "run_times": {"this_property": ["r²SCAN single point with electric field gradients (6 atoms, 17×17×17 k-mesh, spin-polarised): 25 s on 16 vCPUs (AMD EPYC).", "r²SCAN single point with electric field gradients (6 atoms, 13×13×13 k-mesh, spin-polarised): 75 s on 4 vCPUs (Intel Xeon).", "r²SCAN single point (6 atoms, 10×10×10 k-mesh, spin-polarised): 35 s on 4 vCPUs (AMD EPYC).", "Together these used 14 vCPU-minutes."]}}